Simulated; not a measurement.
{"formula": "Mg4RuPtGe2", "space_group": "P-6m2", "property": "optical response and colour of a metal", "method": {"name": "r²SCAN", "program": "dft", "known_error": "In our tests on 21 metals, its reflectance near 633 nm missed the measured one by 4 percentage points in the median, but by 19 to 28 in copper, TiN and AuAl₂, and in an earlier test by 38 in VN."}, "notes": ["The spectrum is that of independent particles, without local fields or spin–orbit coupling. The free electrons' damping isn't calculated, but taken as 0.1 eV. The transitions between bands are smeared by 0.1 eV, and their lifetimes, which would smooth peaks and dips, are left out.", "A reflectance is a flat surface's at normal incidence, and the colour is that of its mirror reflection in daylight. They and ε are means over polarisations. The film is free-standing and has that mean ε, and the sunlight is AM1.5G. The sphere is far smaller than the wavelength, and a value for a range is a mean over photon energy.", "The lowest plasmon is taken as the first energy at which ε₁ rises through zero with an ε₂ under 2, or under 5 if that zero is sharp. The strongest peak of energy loss can lie far higher. Over 8 eV ε₁ often grazes zero, so the plasmon can be many eV wide, and another zero could have counted. Its energy hasn't been tested against measurement."], "structure": {"cell": {"a": 4.291, "c": 8.813}, "sites": [["Mg", "2g", 0, 0, 0.3302], ["Mg", "2h", "1/3", "2/3", 0.1648], ["Ru", "1a", 0, 0, 0], ["Pt", "1d", "1/3", "2/3", 0.5], ["Ge", "1e", "2/3", "1/3", 0], ["Ge", "1f", "2/3", "1/3", 0.5]], "relaxed_in": "r²SCAN", "starting_structure": "a calculated one from the Open Quantum Materials Database"}, "values": {"unscreened_plasma_energy_of_free_electrons_eV": 4.66, "least_unscreened_plasma_energy_over_polarisations_eV": 0.65, "polarisation_of_plasmon_and_onset": "across c", "lowest_plasmon_eV": 16.09, "interband_onset_eV": null, "reflectance_percent": {"450 nm": 48, "550 nm": 47, "633 nm": 49, "650 nm": 48}, "permittivity_at_633_nm": {"ε1": 3.8, "ε2": 15}, "interband_ε2": {"0.5 eV": 9.0, "0.75 eV": 12, "1 eV": 26, "1.25 eV": 28, "1.5 eV": 13, "2 eV": 15, "3 eV": 11, "5 eV": 9.1}, "colour_CIELAB": {"L*": 75, "a*": 1, "b*": 1, "C*": 1}, "sunlight_absorbed_by_an_opaque_piece_percent": 46, "daylight_through_a_10_nm_film_percent": 34, "width_of_hyperbolic_range_eV": 0.45, "absorption_of_a_small_sphere_in_water_um2_per_um3": {"400 to 700 nm": 17, "700 to 1350 nm": 4.7}, "mean_interband_ε2_from_800_to_2500_nm": 19}, "ground_state": {"method": "r²SCAN", "program": "dft", "energy_above_hull_meV_per_atom": 44, "magnetic_order": "none"}, "notes_on_the_results": {"notes": ["The free electrons' plasma energy is 4.66 eV (5.7 across c and 0.6 along c). The plasmon is given for light polarised across c, where the crystal conducts best. That polarisation's ε₁ first rises through zero at 0.92 eV, but with an ε₂ of 31 that is too damped to count as a plasmon. The lowest zero that is sharp, or has little loss, is the plasmon at 16.09 eV.", "Up to 8 eV, the mean ε₂ of the transitions between bands has local peaks of 31 at 1.1 eV, 15 at 2.0 eV and 12 at 3.9 eV. For light polarised across c, the ε₂ of the transitions between bands is already over 1 at 0.3 eV, the lowest energy that is looked at, so no onset is given. A clear window, in which it stays under 1 just above the plasmon, is looked for only where the plasmon lies under 5 eV.", "At 633 nm, by axis, ε is −1.7 + 17i across c and 15 + 10i along c. Depending on the polarisation, it reflects 53% across c and 40% along c, a contrast of 12 points by the unrounded values.", "The absorption of a small sphere of it in water has no strong, clear peak between 0.5 and 5 eV, but rises to 53 μm² per μm³ by 5 eV. The sphere's plasmon needs ε₁ near −3.5 and a small ε₂.", "From 0.3 eV, the lowest energy that is looked at, to 0.75 eV the crystal is hyperbolic: ε₁ is negative for one polarisation and positive for another, and in both larger in size than ε₂. The loss matters least at 0.40 eV, where ε is −152 + 52i across c and 13 + 3.8i along c. Its upper end is set by the negative ε₁, and just beyond it ε is −24 + 25i across c."]}, "run_times": {"this_property": ["r²SCAN single point with independent-particle optics (8 atoms, 500 k-points, 104 bands, k·p interpolation between the k-points): 60 s on 4 vCPUs (AMD EPYC)."]}}